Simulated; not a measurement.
{"series": "Ti(N(CH3)2)2Cl2* + Si* → Ti(N(CH3)2)2Cl* + SiCl* on C54-TiSi₂(111)", "what_changes": "the layer that covers the face", "about": "These values are gathered from the members' own records, and the series may have further members that aren't given here. A pair of members is compared in the methods that have both. The methods disagree on it if two put it in opposite orders, each by more than any stated margin, and it's otherwise too close to tell if one is within that margin. Signs are counted likewise. A percentage is null where the mean size is within the margin. Agreement between methods doesn't show that they're right.", "quantities": [{"quantity": "the top above the reactants, in eV", "methods_and_checks": ["Plane-wave PAW DFT. rev-vdW-DF2 made the structures and vibrations, from starts that learned potentials proposed, and r²SCAN+rVV10, optB88-vdW and RPBE are single points on those structures. optB88-vdW is close kin to rev-vdW-DF2, so their agreement shows little. RPBE has no dispersion, so it binds large fragments too weakly, to the slab and to each other. A star marks what is adsorbed. Energies are electronic, with no zero-point energy unless they say so. PET-MAD ran with D3 dispersion. A covered cell keeps its whole layer, and no barrier to getting through that is counted. Against 15 barriers of small molecules on Ru, Rh, Ir and NiAl, derived from measurements (three are those of functionals that match molecular beams, one of them RPBE), the mean absolute error was 0.41 eV (46% of the mean size) in rev-vdW-DF2, 0.50 (55%) in r²SCAN+rVV10, 0.35 (39%) in optB88-vdW and 0.16 (18%) in RPBE. On average rev-vdW-DF2 put the 7 from the gas 0.56 eV (77%) too low, the 5 splittings on the surface 0.29 eV (31%) too low and the 3 recombinations 0.28 eV (22%) too high. In rev-vdW-DF2, 29 differences between them of over 0.2 eV (0.87 on average) were 58% off, and 86% had the right sign. So rev-vdW-DF2 missed our pass mark (0.2 eV and 25%, with differences under 50% off and 85% right in sign). RPBE met it. Trends between faces are barely tested. No measured case had a halogen, a precursor or a large ligand, or was on Mo or a silicide. That check is of clean faces. Among spectators only two values were checked, water's binding among O on Ru and CO's barrier to burning among O on Rh (with 0.44 of a layer, against the measured 0.5), and the mean absolute error was 0.18 eV (20% of the mean size) in rev-vdW-DF2, 0.33 (37%) in r²SCAN+rVV10, 0.18 (21%) in optB88-vdW and 0.27 (30%) in RPBE. These are too few for a pass."], "members": [{"member": "none", "rev-vdW-DF2": 0.77, "r²SCAN+rVV10": 0.8, "optB88-vdW": 0.82, "RPBE": 0.65}, {"member": "Si*, 16 in the cell, or 8.8 a nm²", "note": "Its own record lists doubts.", "rev-vdW-DF2": 0.19, "r²SCAN+rVV10": 0.15, "optB88-vdW": 0.29, "RPBE": 0.69}], "agreement": {"margin": 0.05, "all methods but RPBE": {"on_each_member's_sign": {"agree": 2, "disagree": 0}, "on_each_pair's_order": {"agree": 1, "disagree": 0}}, "all methods": {"on_each_member's_sign": {"agree": 2, "disagree": 0}, "on_each_pair's_order": {"agree": 0, "disagree": 0, "too_close_to_tell": 1}}, "r²SCAN+rVV10 against rev-vdW-DF2": {"on_each_member's_sign": {"agree": 2, "disagree": 0}, "on_each_pair's_order": {"agree": 1, "disagree": 0}, "mean_difference": -0.005, "mean_absolute_difference_as_percent_of_the_mean_size": 7.3, "mean_absolute_difference_in_changes_between_members_as_percent_of_their_mean_size": 12.1}, "optB88-vdW against rev-vdW-DF2": {"on_each_member's_sign": {"agree": 2, "disagree": 0}, "on_each_pair's_order": {"agree": 1, "disagree": 0}, "mean_difference": 0.075, "mean_absolute_difference_as_percent_of_the_mean_size": 15.6, "mean_absolute_difference_in_changes_between_members_as_percent_of_their_mean_size": 8.6}, "RPBE against rev-vdW-DF2": {"on_each_member's_sign": {"agree": 2, "disagree": 0}, "on_each_pair's_order": {"agree": 0, "disagree": 0, "too_close_to_tell": 1}, "mean_difference": 0.19, "mean_absolute_difference_as_percent_of_the_mean_size": 64.6, "mean_absolute_difference_in_changes_between_members_as_percent_of_their_mean_size": 106.9}}}]}